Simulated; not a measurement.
{"formula": "Y2PdCu3Ge4", "space_group": "P-4m2", "property": "Bader charges", "method": {"name": "r²SCAN, with Bader's analysis of the density", "program": "our DFT code", "known_error": "In our tests on over 100 crystals, our DFT code's and VASP's mean charges of an element differed by 0.01 e in the median, and by about 0.3 e at most, in perchlorates, where our DFT code's match a calculation with all the electrons."}, "notes": ["Sites are numbered by element in the order of the structure's list, and are given only where an element's atoms differ by 0.05 e or more.", "A Bader charge is not an oxidation state: in a salt it's usually smaller, and in an alloy it also counts how the atoms share the space.", "Our own script averages the atoms' charges, and gives any maximum of the density on a bond between two like atoms of a non-metal or metalloid to those atoms.", "Electrons between the atoms, as in an electride, count as an atom's unless the density has a maximum there."], "values": {"mean_charges_e": {"Y": 1.74, "Pd": -0.75, "Cu": -0.33, "Ge": -0.44}, "charges_of_unlike_sites_e": {"Cu1": -0.13, "Cu2": -0.43, "Ge1": -0.39, "Ge2": -0.38, "Ge3": -0.48}, "mean_basin_volumes_Å3": {"Y": 15.8, "Pd": 19.5, "Cu": 14.8, "Ge": 19.0}}, "structure": {"cell": {"a": 4.136, "c": 10.03}, "sites": [["Y", "2g", 0, 0.5, 0.2514], ["Pd", "1a", 0, 0, 0], ["Cu", "1b", 0.5, 0.5, 0], ["Cu", "2g", 0, 0.5, 0.6298], ["Ge", "1c", 0.5, 0.5, 0.5], ["Ge", "1d", 0, 0, 0.5], ["Ge", "2g", 0, 0.5, 0.8633]], "relaxed_in": "r²SCAN", "starting_structure": "a calculated one from the Alexandria database"}, "ground_state": {"method": "r²SCAN", "program": "our DFT code", "energy_above_hull_meV_per_atom": 50, "magnetic_order": "none"}, "run_times": {"this_property": ["Our DFT code, r²SCAN single point with Bader charges (10 atoms, 576 k-points): 86 s on 4 vCPUs (Intel Xeon)."]}}